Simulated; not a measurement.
{"what": "the O 1s and Si 2p XPS lines at a defect", "defect": "interstitial H", "place": "2.9 Å into the amorphous SiO₂ from interface 2, strained Si₀.₇₅Ge₀.₂₅(001) under SiO₂", "stack": "SiO₂ on strained Si₀.₇₅Ge₀.₂₅(001)", "series": ["XPS lines: interstitial H in a stack of SiO₂ on strained Si₀.₇₅Ge₀.₂₅(001), by its depth at interface 2, strained Si₀.₇₅Ge₀.₂₅(001) under SiO₂"], "model": "The clean cell has 208 atoms and is 10.9 × 10.9 Å in the plane. It repeats 18 Å of Si₀.₇₅Ge₀.₂₅ and 12 Å of amorphous SiO₂, with no vacuum. In the plane the Si₀.₇₅Ge₀.₂₅ has r²SCAN's lattice constant of Si (a = 5.444 Å). The alloy is ordered, but its atoms that bond to the film's anions are all Si, and so are those that bear H. Its band edges are those of a 16-atom cell of another order, which in r²SCAN lay within 0.06 eV (about 10% of the gap) of the mean of six random 64-atom ones. The film is one small, fully bonded network of about 2.2 g/cm³, which stands in for the glass. The channel's atoms with one, two and three bonds to O number 2, 5 and 2 at interface 1, and 2, 5 and 0 at interface 2. The cell has the bonds of a model of SiO₂ on Si(001). That is one of 48 networks that were annealed by switching bonds under a model of springs, with six H atoms on chosen sorts of site. The learned potential PET-MAD relaxed the lowest, and r²SCAN chose among eight for a low energy, a clean gap, a small field in the channel and a usual density. The cell was aged until 47 anneals and pushes with PET-MAD proposed nothing that r²SCAN put 0.01 eV lower. r²SCAN then relaxed its atoms and its period. A real interface has many local structures, and this is only one. The disorder of so small a cell leaves a built-in field of about 0.5 V/nm in the film, in HSE06, which shifts its levels with depth. The alloy's order has two planes of pure Si and two of half Ge in turn, which a trend with depth will follow. The three planes beside interface 2 have no Ge.", "method": "XPS binding energies by ΔSCF in VASP 6.6.1, with plane waves to 420 eV and PAW potentials, in the screened hybrid HSE06, the meta-GGA r²SCAN and the GGA PBEsol, each self-consistent. A binding energy is the total energy with one core electron taken from one atom, less the ground state's, with the atoms held. The valence electrons relax about the hole. The hole is spherical and has no spin, and the other core electrons are frozen, so there are no multiplets, spin–orbit splittings, satellites or widths. The structures were relaxed beforehand in our DFT code's HSE06. The runs have the one k-point (¼, ¼, ¼). The electron leaves the cell, and the hole's periodic images are removed by this study's own solution of Komsa and Pasquarello's model, with the layers' calculated optical permittivities. That leaves a lone hole at its nearest interface, with the thick layer on each side going on for ever, and with any layer of under 8.5 Å between them as it is. No layer has free carriers. The defect has the lowest form that a search found near its site, from starts that were built by rule or proposed by learned potentials. It's named as it was built, and its bonds show what it became. Only a few of the added and near atoms have a hole. Most near ones were picked for a bond to an added atom or for the largest change of their potential in our DFT code, so they aren't typical. Each charge has the spin that a search for lower electronic states found in our DFT code, and keeps it with the hole. Of the charges that stayed at the defect, those given are up to three that HSE06 has lowest as the Fermi level crosses the gap of Si₀.₇₅Ge₀.₂₅, with the one at its top, and the neutral one of a bare O vacancy. None under −4 was tried, and those over +4 only for some impurities and added protons. The defect's own images are removed by that model too, with static permittivities, and its cell is lined up with the clean stack at the far atoms. The PAW files are Ge_d_GW, H, O and Si_GW. VASP's warning from BRMIX comes once, as a charged cell's run starts from neutral atoms' densities, and is harmless there. Where mixing didn't settle, a run went on by direct minimisation, and any error from FEXCP is that first try's.", "known_errors": "Against measurements, this study's HSE06 values (r²SCAN's at metals) were off on average by 0.32 eV (28.4%) in 55 shifts of atoms at interfaces or defects (with the right sign in 50 of the 51 of 0.3 eV or more), 0.33 eV (12.1%) in 16 shifts between layers (with the right sign in 16 of the 16 of 0.3 eV or more) and 0.42 eV (42% of a typical shift of 1 eV) in 38 lines counted from another element's or from a metal's Fermi level. Our marks are 25% with nine right signs in ten for each of the first two groups, and 0.5 eV for the third. By those, the first misses. Without GeO₂'s values, whose miss led us to change Ge's PAW file, the first group was 0.29 eV (26.6%) off, and the first misses. 49 more measured values have no calculated one. A measured peak's assignment to a bonding is itself often inferred, and some were measured on another shell, as Ga's and Ge's 3d. Of the shifts in the first two groups, O's 12 were 0.50 eV (32.1%) off; Si's 36 were 0.20 eV (10.8%) off. As a test of the frozen core, HSE06's shifts between gas molecules were set against all-electron ΔSCF in PySCF: O 1s was, on average over 15 shifts, 0.02 eV (1%) off; Si 2p was, on average over 5 shifts, 0.26 eV (12%) too large. In r²SCAN, a cell of twice the area moved six shifts in three clean stacks by up to 0.04 eV (4% of a shift of 1 eV), and a 4 × 4 mesh of k-points by up to 0.01. A shift between two layers includes this model's interface dipole. Its error can only be judged from the band offsets, which have the functional's own error too. Over this study's defects the size checks average 0.02, 0.03 and 0.07 eV at charges 0, ±1 and ±2 (about 9, 3 and 6% of the initial-state changes), though far-reaching forms have none. At ±3 and ±4, where few have one, the correction for the defect's images averages 0.4 eV (25%). No higher charge has one, so those are the least sure. ", "notes": ["With the defect in charge 0, O185 lies 2.0 Å from its own site in the clean stack; 5 bonds beyond the defect's own atoms have formed or broken, so the changes include a rearrangement of the stack.", "With the defect in charge −1, O185 lies 2.1 Å from its own site in the clean stack; 5 bonds beyond the defect's own atoms have formed or broken, so the changes include a rearrangement of the stack.", "An unpaired electron splits the lines of the atoms that it lies on, and the values are of the mean.", "A hole and its periodic images can pull an empty level under the filled ones, and the lowest state then has electrons in that level, which sudden photoemission need not put there. Where that happened or was likely, or the run didn't settle, the value is instead that of the state which direct minimisation reaches from the ground state's orbitals, with no empty bands, of which VASP warns. That is so in r²SCAN for O185 in charge +1 and Si8 in charge +1, and in PBEsol for Si129 in charge +1.", "No value is given where the hole pulls an empty level under the filled ones, and draws electrons into it, which sudden photoemission need not do. That is so in PBEsol for O185 in charge +1 and Si8 in charge +1."], "conventions": "A shift is positive where the binding energy is higher, and counts from a layer's mean line in the clean stack: O 1s from that of the amorphous SiO₂ and Si 2p from that of the Si₀.₇₅Ge₀.₂₅. A mean line is that of the layer's regular inner atoms, with their mean initial state and the mean screening of up to three of them. A shift's initial-state part is that of the core's Kohn–Sham level in the ground state, and its final-state part is the rest, which comes from how the hole is screened. Each binding energy is calculated as a difference from the same line in a gas, and put on an absolute scale by the measured O 1s at 539.9 eV in H₂O (as given in Huang, J. Chem. Theory Comput., 20, 7990, 2024) and Si 2p at 107.3 eV in SiH₄ (as given in Ozaki, arXiv:1607.05544, 2016). A shift uses no measured value. The valence edge of Si₀.₇₅Ge₀.₂₅ is its bulk's, at the layer's middle in the clean stack, in each functional's own bands, and a crystal's includes spin–orbit coupling. Its distance from this cell's last filled level is our DFT code's, with r²SCAN's for PBEsol. A measurement from the Fermi level is higher by that level's height over the edge. An IAO charge is an atom's charge in our DFT code's intrinsic atomic orbitals, in HSE06, without the hole. Atoms keep their numbers in the clean stack. A depth counts from the plane that divides two layers, which an interface's own atoms can lie on either side of. Both interfaces are strained Si₀.₇₅Ge₀.₂₅(001) under SiO₂. Added atoms follow the last. A change is an atom's binding energy with the defect, less its own in the clean stack. Places in Å count from the defect's centre, with z across the layers. In the model of the images the defect is three Gaussian charges of either sign, at that centre and 4 Å above and below it, which add up to its own and are fitted to the far atoms' levels. A size check is what a cell of twice the area, relaxed again, would add to a line's initial-state part, going by the potential at that atom in our DFT code's HSE06. The values don't include it.", "mean_lines_of_the_clean_stack": [{"line": "Si 2p", "layer": "Si₀.₇₅Ge₀.₂₅", "inner_atoms": 56, "of_which_a_hole_counts_in_the_mean": 1, "shift_eV": "the zero", "Si 2p binding energy from the valence edge of Si₀.₇₅Ge₀.₂₅, eV": {"HSE06": 99.41, "r²SCAN": 99.53, "PBEsol": 99.84}, "standard_deviation_of_their_initial_state_shifts_in_PBEsol_eV": 0.09, "slope_of_the_layer's_initial_state_shifts_along_z_in_PBEsol_eV_per_nm": -0.04, "part of the line that is screening by the other layers, in the continuum model, eV": 0.02}, {"line": "Si 2p", "layer": "amorphous SiO₂", "inner_atoms": 17, "of_which_a_hole_counts_in_the_mean": 3, "shift_eV": {"HSE06": 4.19, "r²SCAN": 4.3, "PBEsol": 3.9}, "Si 2p binding energy from the valence edge of Si₀.₇₅Ge₀.₂₅, eV": {"HSE06": 103.6, "r²SCAN": 103.83, "PBEsol": 103.75}, "standard_deviation_of_their_initial_state_shifts_in_PBEsol_eV": 0.22, "slope_of_the_layer's_initial_state_shifts_along_z_in_PBEsol_eV_per_nm": 0.67, "part of the line that is screening by the other layers, in the continuum model, eV": -0.24}, {"line": "O 1s", "layer": "amorphous SiO₂", "inner_atoms": 28, "of_which_a_hole_counts_in_the_mean": 3, "shift_eV": "the zero", "O 1s binding energy from the valence edge of Si₀.₇₅Ge₀.₂₅, eV": {"HSE06": 532.59, "r²SCAN": 532.88, "PBEsol": 533.03}, "standard_deviation_of_their_initial_state_shifts_in_PBEsol_eV": 0.15, "slope_of_the_layer's_initial_state_shifts_along_z_in_PBEsol_eV_per_nm": 0.67, "part of the line that is screening by the other layers, in the continuum model, eV": -0.24}], "the_same_atoms_in_the_clean_stack": [{"atom": "O185", "place": "0.8 Å into the amorphous SiO₂ from interface 2", "bonds_angstrom": {"Si129": 1.625, "Si8": 1.663}, "bond_angles_degrees": [130], "iao_charge": -0.89, "O 1s shift, eV": {"HSE06": -1.12, "r²SCAN": -1.14, "PBEsol": -1.12}, "parts_of_PBEsol's_shift_eV": {"initial_state": -0.08, "final_state": -1.04}}, {"atom": "Si129", "place": "1.4 Å into the amorphous SiO₂ from interface 2", "bonds_angstrom": {"O154": 1.611, "O199": 1.616, "O185": 1.625, "O189": 1.629}, "iao_charge": 1.83, "Si 2p shift, eV": {"HSE06": 3.73, "r²SCAN": 3.84, "PBEsol": 3.44}, "parts_of_PBEsol's_shift_eV": {"initial_state": 1.54, "final_state": 1.9}}, {"atom": "Si8", "place": "0.8 Å into the Si₀.₇₅Ge₀.₂₅ from interface 2", "bonds_angstrom": {"O185": 1.663, "Si14": 2.362, "Si11": 2.382, "Si7": 2.418}, "iao_charge": 0.59, "Si 2p shift, eV": {"HSE06": 0.99, "r²SCAN": 0.99, "PBEsol": 0.88}, "parts_of_PBEsol's_shift_eV": {"initial_state": 0.57, "final_state": 0.31}}], "with_the_defect": [{"charge": "+1", "net_spin_moment_mu_B": 0, "Fermi levels at which our DFT code's HSE06 has it lowest of the charges that stayed at the defect, in eV over the valence edge of Si₀.₇₅Ge₀.₂₅ where that layer comes nearest, in a gap of 0.91 eV": [0.0, 0.22], "place": "1.4 Å into the amorphous SiO₂ from interface 2", "new_bonds_angstrom": {"O185–H209": 0.97}, "atoms_with_a_hole": [{"atom": "O185", "which": "bonded to the added H", "place": "0.9 Å into the amorphous SiO₂ from interface 2", "bonds_angstrom": {"H209": 0.972, "Si129": 1.733, "Si8": 1.886}, "bond_angles_degrees": [114, 118, 125], "iao_charge": -0.73, "O 1s shift, eV": {"HSE06": 2.41, "r²SCAN": 2.34}, "change_eV": {"HSE06": 3.54, "r²SCAN": 3.48}, "size_check_eV": 0.01}, {"atom": "Si129", "which": "2.4 Å from the defect's centre", "place": "1.5 Å into the amorphous SiO₂ from interface 2", "bonds_angstrom": {"O154": 1.592, "O199": 1.595, "O189": 1.602, "O185": 1.733}, "iao_charge": 1.83, "Si 2p shift, eV": {"HSE06": 5.07, "r²SCAN": 5.13, "PBEsol": 4.64}, "parts_of_PBEsol's_shift_eV": {"initial_state": 2.76, "final_state": 1.88}, "change_eV": {"HSE06": 1.34, "r²SCAN": 1.29, "PBEsol": 1.2}, "parts_of_PBEsol's_change_eV": {"initial_state": 1.22, "final_state": -0.02}, "size_check_eV": 0.03}, {"atom": "Si8", "which": "2.5 Å from the defect's centre", "place": "0.9 Å into the Si₀.₇₅Ge₀.₂₅ from interface 2", "bonds_angstrom": {"O185": 1.886, "Si14": 2.342, "Si11": 2.362, "Si7": 2.411}, "iao_charge": 0.42, "Si 2p shift, eV": {"HSE06": 1.87, "r²SCAN": 1.8}, "change_eV": {"HSE06": 0.88, "r²SCAN": 0.81}, "size_check_eV": 0.01}], "near_atoms_angstrom": {"H209": [0.0, 0.0, 0.0], "O185": [0.81, 0.11, 0.53], "O170": [-2.0, 0.49, -1.13], "Si129": [2.05, 1.15, -0.08], "Si8": [0.64, -0.44, 2.33], "H110": [-1.26, -2.32, 0.75], "O189": [1.35, 2.42, -0.77], "O155": [-1.76, 2.1, 0.89], "O199": [2.95, 0.25, -1.04], "Si120": [-2.84, 1.43, -0.09], "Si7": [-1.05, -2.16, 2.21], "O154": [2.72, 1.48, 1.32], "O159": [-1.05, -1.29, -2.94], "Si140": [-2.12, -0.11, -2.66], "Si14": [-0.2, 1.37, 3.56], "Si5": [-1.23, 2.95, 2.19], "O146": [1.18, -3.64, -0.92]}, "PBEsol's initial-state changes of the near atoms' lines, with no hole, eV": {"O185 1s": 3.01, "O170 1s": 0.79, "Si129 2p": 1.22, "Si8 2p": 0.93, "O189 1s": 0.9, "O155 1s": 0.5, "O199 1s": 0.9, "Si120 2p": 0.52, "Si7 2p": 0.53, "O154 1s": 0.88, "O159 1s": 0.52, "Si140 2p": 0.52, "Si14 2p": 0.45, "Si5 2p": 0.38, "O146 1s": 0.39}}, {"charge": "0", "net_spin_moment_mu_B": 1, "hirshfeld_spins_in_dft's_HSE06": {"Si1": 0.55}, "Fermi levels at which our DFT code's HSE06 has it lowest of the charges that stayed at the defect, in eV over the valence edge of Si₀.₇₅Ge₀.₂₅ where that layer comes nearest, in a gap of 0.91 eV": [0.23, 0.81], "place": "2.9 Å into the amorphous SiO₂ from interface 2", "new_bonds_angstrom": {"Si7–O185": 1.64, "Si8–O154": 1.63, "Si129–H209": 1.46}, "broken_bonds_angstrom": {"Si1–O154": 3.11, "Si7–Si8": 3.19, "Si129–O185": 3.73}, "atoms_with_a_hole": [{"atom": "O185", "which": "3.6 Å from the defect's centre", "place": "0.4 Å into the Si₀.₇₅Ge₀.₂₅ from interface 2", "bonds_angstrom": {"Si8": 1.631, "Si7": 1.641}, "bond_angles_degrees": [154], "iao_charge": -0.9, "O 1s shift, eV": {"HSE06": -1.55, "r²SCAN": -1.54, "PBEsol": -1.52}, "parts_of_PBEsol's_shift_eV": {"initial_state": -0.12, "final_state": -1.4}, "change_eV": {"HSE06": -0.43, "r²SCAN": -0.41, "PBEsol": -0.41}, "parts_of_PBEsol's_change_eV": {"initial_state": -0.05, "final_state": -0.36}, "size_check_eV": 0.0}, {"atom": "Si129", "which": "bonded to the added H", "place": "2.1 Å into the amorphous SiO₂ from interface 2", "bonds_angstrom": {"H209": 1.463, "O154": 1.611, "O199": 1.622, "O189": 1.635}, "iao_charge": 1.57, "Si 2p shift, eV": {"HSE06": 3.23, "r²SCAN": 3.34, "PBEsol": 2.99}, "parts_of_PBEsol's_shift_eV": {"initial_state": 0.98, "final_state": 2.01}, "change_eV": {"HSE06": -0.5, "r²SCAN": -0.5, "PBEsol": -0.45}, "parts_of_PBEsol's_change_eV": {"initial_state": -0.56, "final_state": 0.11}, "size_check_eV": 0.0}, {"atom": "Si8", "which": "3.7 Å from the defect's centre", "place": "0.8 Å into the Si₀.₇₅Ge₀.₂₅ from interface 2", "bonds_angstrom": {"O154": 1.626, "O185": 1.631, "Si14": 2.329, "Si11": 2.337}, "iao_charge": 1.07, "Si 2p shift, eV": {"HSE06": 1.62, "r²SCAN": 1.67, "PBEsol": 1.46}, "parts_of_PBEsol's_shift_eV": {"initial_state": 0.76, "final_state": 0.7}, "change_eV": {"HSE06": 0.64, "r²SCAN": 0.68, "PBEsol": 0.58}, "parts_of_PBEsol's_change_eV": {"initial_state": 0.2, "final_state": 0.38}, "size_check_eV": 0.01}], "near_atoms_angstrom": {"H209": [0.0, 0.0, 0.0], "Si129": [1.01, 0.74, 0.76], "O199": [2.48, 0.32, 0.23], "O154": [0.93, 0.39, 2.33], "O189": [0.75, 2.35, 0.61], "O159": [-1.71, -1.39, -1.51], "O170": [-2.81, 0.4, 0.26], "Si140": [-2.81, -0.24, -1.23], "O150": [-0.37, 2.54, -1.7], "O195": [2.61, -1.21, -1.93], "Si136": [0.46, 3.38, -0.61], "O163": [-2.53, 1.01, -2.23], "O176": [0.35, -2.07, -2.89], "Si112": [3.46, -0.36, -0.85], "O185": [-0.74, -1.38, 3.27], "Si118": [-1.1, -2.57, -2.45], "Si8": [0.37, -0.26, 3.7]}, "PBEsol's initial-state changes of the near atoms' lines, with no hole, eV": {"Si129 2p": -0.56, "O199 1s": -0.12, "O154 1s": 0.05, "O189 1s": -0.16, "O159 1s": 0.02, "O170 1s": 0.07, "Si140 2p": 0.04, "O150 1s": 0.0, "O195 1s": -0.01, "Si136 2p": -0.22, "O163 1s": 0.04, "O176 1s": 0.02, "Si112 2p": -0.12, "O185 1s": -0.05, "Si118 2p": 0.02, "Si8 2p": 0.2}}, {"charge": "−1", "net_spin_moment_mu_B": 0, "Fermi levels at which our DFT code's HSE06 has it lowest of the charges that stayed at the defect, in eV over the valence edge of Si₀.₇₅Ge₀.₂₅ where that layer comes nearest, in a gap of 0.91 eV": [0.81, 0.91], "place": "3.2 Å into the amorphous SiO₂ from interface 2", "new_bonds_angstrom": {"Si7–O185": 1.62, "Si8–O154": 1.64, "Si129–H209": 1.46}, "broken_bonds_angstrom": {"Si1–O154": 3.07, "Si7–Si8": 3.29, "Si129–O185": 3.91}, "atoms_with_a_hole": [{"atom": "O185", "which": "4.2 Å from the defect's centre", "place": "0.6 Å into the Si₀.₇₅Ge₀.₂₅ from interface 2", "bonds_angstrom": {"Si7": 1.618, "Si8": 1.684}, "bond_angles_degrees": [169], "iao_charge": -0.93, "O 1s shift, eV": {"HSE06": -2.62, "r²SCAN": -2.59, "PBEsol": -2.46}, "parts_of_PBEsol's_shift_eV": {"initial_state": -0.96, "final_state": -1.5}, "change_eV": {"HSE06": -1.5, "r²SCAN": -1.45, "PBEsol": -1.34}, "parts_of_PBEsol's_change_eV": {"initial_state": -0.88, "final_state": -0.46}}, {"atom": "Si129", "which": "bonded to the added H", "place": "2.2 Å into the amorphous SiO₂ from interface 2", "bonds_angstrom": {"H209": 1.465, "O154": 1.587, "O199": 1.63, "O189": 1.64}, "iao_charge": 1.57, "Si 2p shift, eV": {"HSE06": 2.68, "r²SCAN": 2.79, "PBEsol": 2.49}, "parts_of_PBEsol's_shift_eV": {"initial_state": 0.51, "final_state": 1.98}, "change_eV": {"HSE06": -1.06, "r²SCAN": -1.05, "PBEsol": -0.94}, "parts_of_PBEsol's_change_eV": {"initial_state": -1.03, "final_state": 0.09}}, {"atom": "Si8", "which": "4.1 Å from the defect's centre", "place": "0.8 Å into the Si₀.₇₅Ge₀.₂₅ from interface 2", "bonds_angstrom": {"O154": 1.642, "O185": 1.684, "Si14": 2.327, "Si11": 2.334}, "iao_charge": 0.97, "Si 2p shift, eV": {"HSE06": 0.96, "r²SCAN": 1.0, "PBEsol": 0.88}, "parts_of_PBEsol's_shift_eV": {"initial_state": 0.3, "final_state": 0.58}, "change_eV": {"HSE06": -0.03, "r²SCAN": 0.01, "PBEsol": 0.0}, "parts_of_PBEsol's_change_eV": {"initial_state": -0.27, "final_state": 0.27}}], "near_atoms_angstrom": {"H209": [0.0, 0.0, 0.0], "Si129": [0.88, 0.62, 0.99], "O199": [2.42, 0.26, 0.57], "O154": [0.58, 0.06, 2.44], "O189": [0.63, 2.25, 0.96], "O159": [-1.8, -1.5, -1.13], "O150": [-0.45, 2.49, -1.36], "O170": [-2.9, 0.31, 0.65], "Si140": [-2.89, -0.33, -0.84], "O195": [2.52, -1.31, -1.56], "O163": [-2.6, 0.91, -1.85], "Si136": [0.37, 3.3, -0.24], "O176": [0.25, -2.16, -2.53], "Si112": [3.39, -0.46, -0.49], "Si118": [-1.19, -2.67, -2.07], "Si141": [-1.7, 2.19, -2.32], "Si121": [1.78, -1.86, -2.86], "Si8": [0.39, -0.25, 4.04], "O185": [-0.78, -1.45, 3.87]}, "PBEsol's initial-state changes of the near atoms' lines, with no hole, eV": {"Si129 2p": -1.03, "O199 1s": -0.46, "O154 1s": -0.64, "O189 1s": -0.5, "O159 1s": -0.21, "O150 1s": -0.28, "O170 1s": -0.19, "Si140 2p": -0.19, "O195 1s": -0.23, "O163 1s": -0.19, "Si136 2p": -0.51, "O176 1s": -0.18, "Si112 2p": -0.39, "Si118 2p": -0.2, "Si141 2p": -0.24, "Si121 2p": -0.21}}], "agreement_of_the_functionals_on_the_changes": {"margin": 0.1, "all methods": {"on_each_atom's_sign": {"agree": 8, "disagree": 0, "too_close_to_tell": 1}, "on_each_pair's_order": {"agree": 35, "disagree": 0, "too_close_to_tell": 1}}, "r²SCAN against HSE06": {"on_each_atom's_sign": {"agree": 8, "disagree": 0, "too_close_to_tell": 1}, "on_each_pair's_order": {"agree": 35, "disagree": 0, "too_close_to_tell": 1}, "mean_difference": -0.00222, "mean_absolute_difference_as_percent_of_the_mean_size": 3.4, "mean_absolute_difference_in_changes_between_atoms_as_percent_of_their_mean_size": 3.1}, "PBEsol against HSE06": {"on_each_atom's_sign": {"agree": 6, "disagree": 0, "too_close_to_tell": 1}, "on_each_pair's_order": {"agree": 20, "disagree": 0, "too_close_to_tell": 1}, "mean_difference": 0.0257, "mean_absolute_difference_as_percent_of_the_mean_size": 10.5, "mean_absolute_difference_in_changes_between_atoms_as_percent_of_their_mean_size": 10.4}}, "median minutes for one hole on 32 CPUs, with each functional starting from the last one's orbitals": {"PBEsol": 4.1, "r²SCAN": 5.2, "HSE06": 24.4}, "run_times": ["single points of the ground state in VASP, in PBEsol, then r²SCAN, then HSE06, 4 runs (208 to 209 atoms): 1,553 to 3,862 s each on 32 vCPUs (AMD EPYC).", "single points with a core hole in VASP, in PBEsol, then r²SCAN, then HSE06, 19 runs (208 to 209 atoms): 1,120 to 4,894 s each on 32 vCPUs (AMD EPYC, Intel Xeon).", "single points with a core hole and no empty bands in VASP, from PBEsol's ground state, in PBEsol, then r²SCAN, 2 runs (209 atoms): 592 to 1,129 s each on 32 vCPUs (Intel Xeon).", "single points with a core hole and no empty bands in VASP, from PBEsol's ground state, in PBEsol (209 atoms): 382 s on 32 vCPUs (AMD EPYC)."]}